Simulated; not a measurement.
{"formula": "Ru2NbGa", "space_group": "Fm-3m", "property": "Mössbauer parameters", "of": {"nucleus": "99Ru"}, "method": {"name": "r²SCAN", "program": "dft", "known_error": "In our tests its isomer shifts missed 11 measured ones by 0.06 mm/s on average, of a range of 1.9."}, "notes": ["The parameters are for atoms at rest. Velocities are for the γ ray of 89.4 keV.", "The isomer shift is against Ru metal, from the density at the nucleus by a straight line that is fitted to the measured shifts of 11 sites. Four of those are complex ions, which we calculated in salts of our own choice."], "structure": {"cell": {"a": 6.157}, "sites": [["Ru", "8c", 0.25, 0.25, 0.25], ["Nb", "4a", 0, 0, 0], ["Ga", "4b", 0.5, 0.5, 0.5]], "relaxed_in": "r²SCAN", "starting_structure": "a calculated one from the Open Quantum Materials Database"}, "values": {"sites": {"Ru": {"isomer_shift_mm_per_s": -0.38, "quadrupole_coupling_mm_per_s": 0}}}, "ground_state": {"method": "r²SCAN", "program": "dft", "energy_above_hull_meV_per_atom": 0, "magnetic_order": "none"}, "notes_on_the_results": {"notes": ["By Löwdin's projections, Ru's d orbitals hold 7.41 electrons. These counts move charge from anions to cations, so they compare only between sites with like neighbours, and to about 0.03 electron."]}, "run_times": {"this_property": ["r²SCAN single point with electric field gradients, 2 runs (4 atoms): 11 s (19×19×19 k-mesh) and 20 s (26×26×26 k-mesh) on 4 vCPUs (AMD EPYC).", "r²SCAN single point (4 atoms, 15×15×15 k-mesh): 9 s on 4 vCPUs (AMD EPYC).", "Together these used 2.7 vCPU-minutes."]}}